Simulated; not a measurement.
{"formula": "Nb2Mn3Co", "space_group": "R-3m", "property": "plasma frequency and Fermi velocity", "method": {"name": "r²SCAN", "program": "The DFT code and BoltzTraP2 26.3.1", "known_error": "In our tests on 28 metals, its plasma frequencies missed the measured ones by 13% in the median and were mostly too high, most of all in the magnets Fe and FeSn, at 1.7 and 2.6 times the measured."}, "notes": ["BoltzTraP2 interpolated the bands from 2464 irreducible k-points. The sums over the Fermi surface are at 300 K, without spin–orbit coupling, averaged over magnetic domains. The plasma frequency is Drude's, unscreened. All electrons are taken to have one mean free path λ, which isn't calculated. Correlations that make electrons heavier are left out.", "These are the figures of the magnetic order that is given, and can change much with that order.", "The remaining notes are on the crystal's structure and ground state.", "r²SCAN puts the magnetic metals Cr, Fe and Co too low in energy beside many of their compounds, so one that has been made can seem unstable, most of all where that element is among its competing phases.", "r²SCAN can give a metal moments that are too large, or that the real one lacks, and can choose the wrong order."], "caution": "The crystal's structure or ground state is in some doubt; see the notes after the results.", "values": {"plasma_frequency_eV": 1.72, "rms_fermi_velocity_1e5_m_per_s": 1.31, "resistivity_times_mean_free_path_1e-16_ohm_m2": 23.5, "lowest_plasma_frequency_eV": 1.66, "highest_plasma_frequency_eV": 1.84, "resistivity_times_mean_free_path_along_best_axis_1e-16_ohm_m2": 21.2, "resistivity_times_mean_free_path_along_worst_axis_1e-16_ohm_m2": 24.9}, "structure": {"cell": {"a": 4.951, "c": 11.859}, "sites": [["Nb", "6c", 0, 0, 0.3757], ["Mn", "9d", 0.5, 0, 0.5], ["Co", "3a", 0, 0, 0]], "relaxed_in": "r²SCAN", "starting_structure": "a calculated one from the Alexandria database"}, "ground_state": {"method": "r²SCAN", "program": "dft", "energy_above_hull_meV_per_atom": 70, "magnetic_order": "antiferromagnetic"}, "notes_on_the_results": {"notes": ["The plasma frequency is 1.66 eV in the ab plane and 1.84 along c, with a root mean square of 1.72. On their own k-mesh, these sums have 0.93 states per eV and atom at the Fermi level.", "The resistivity times λ is 24.9 × 10⁻¹⁶ Ω m² in the ab plane and 21.2 along c, with a harmonic mean of 23.5.", "The remaining notes are on the crystal's structure and ground state.", "Another structure of this formula, one from Alexandria in space group P6_3/mmc, lies 30 meV per atom below the crystal.", "In its magnetic order, a distortion strains the crystal by up to 1.4% and shifts atoms by up to 0.06 Å, which is averaged out in the structure that is given."]}, "run_times": {"this_property": ["r²SCAN single point with band energies, 13 runs (12 atoms, 500 k-points, spin-polarised): from 44 s (bands at 132 k-points) to 1.7 min (bands at 411 k-points) on 16 vCPUs (AMD EPYC), summing to 15 min.", "BoltzTraP2, band interpolation and Boltzmann transport, 4 runs (12 atoms): from 7 s (18 bands, 132 irreducible k-points) to 44 s (18 bands, 2,464 irreducible k-points) on 4 vCPUs (AMD EPYC), summing to 68 s.", "Together these used 4.2 vCPU-hours."]}}